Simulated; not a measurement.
{"formula": "HgCd4O5", "space_group": "C2/m", "property": "Seebeck coefficient against doping and temperature", "of": {"carriers": "holes"}, "method": {"name": "Boltzmann equation at a constant relaxation time, on r²SCAN's bands with spin–orbit coupling", "program": "The DFT code and BoltzTraP2 26.3.1", "known_error": "In our tests on six undoped semimetals at 300 K, it had the wrong sign in four, and missed the measured coefficients by 9 to 177 μV/K. In later tests with the DFT code on ScAs and WSi₂, whose bands overlap by over 1 eV, it had the right signs, and missed their small coefficients by up to 7 μV/K. Our only test on a doped crystal whose bands overlap by over 0.1 eV in r²SCAN was Cu₃SbSe₄, which is really a semiconductor, and there it missed measured coefficients by up to 340 μV/K."}, "notes": ["BoltzTraP2 interpolated the bands from 618 k-points that symmetry leaves distinct, and misses further points near the edges by about 10 meV.", "Each mass is that of one parabolic band with as many holes and the same conductivity or Seebeck coefficient. Those are of the holes alone, and count the undoped crystal's own among them.", "The values without an axis are for grains of all orientations side by side. In so low a symmetry the axes are the conductivity's principal ones, which are found anew at each doping and temperature.", "While one sign of carrier conducts, the coefficient depends on how the relaxation time changes with energy, and not on its length. The second set of values has scattering in proportion to the density of states, which in doped crystals missed measurements by more, nearly always falling short, and sometimes had the wrong sign. Among undoped semimetals it had the measured sign in CoSi, NbP, NbAs, TaAs and ScAs, but on r²SCAN's bands not in Fe₂VAl.", "Doping only moves the Fermi level in the static crystal's bands, which is crude at 10²¹ per cm³. Phonon drag and polarons are left out, and whether the crystal can be so doped or so heated isn't calculated."], "caution": "Some of these results are doubtful; see the notes after them.", "structure": {"cell": {"a": 11.124, "b": 3.349, "c": 8.218, "beta": 119.73}, "sites": [["Hg", "2a", 0, 0, 0], ["Cd", "4i", 0.2022, 0, 0.7983], ["Cd", "4i", 0.4023, 0, 0.6011], ["O", "2c", 0, 0, 0.5], ["O", "4i", 0.2018, 0, 0.3059], ["O", "4i", 0.3947, 0, 0.1059]], "relaxed_in": "r²SCAN", "starting_structure": "a calculated one from the Alexandria database"}, "values": {"net_doping_per_cm3": [1e+18, 1e+19, 1e+20, 1e+21], "seebeck_coefficient_microvolt_per_K": {"300 K": [37, 40, 63, 110], "600 K": [30, 33, 54, 126], "900 K": [18, 20, 37, 118]}, "seebeck_coefficient_with_scattering_by_density_of_states_microvolt_per_K": {"300 K": [-81, -84, -113, -201], "600 K": [-39, -41, -53, -127], "900 K": [-31, -32, -39, -89]}, "seebeck_coefficient_by_axis_microvolt_per_K": {"best conducting": {"300 K": [45, 48, 72, 110], "600 K": [37, 39, 62, 130], "900 K": [24, 26, 44, 124]}, "second": {"300 K": [33, 35, 58, 112], "600 K": [29, 31, 53, 128], "900 K": [18, 20, 38, 121]}, "third": {"300 K": [34, 36, 59, 107], "600 K": [24, 27, 47, 119], "900 K": [11, 13, 29, 108]}}, "conductivity_over_relaxation_time_1e18_per_ohm_m_s": {"300 K": [18, 18, 20, 40], "600 K": [22, 22, 23, 38], "900 K": [27, 27, 27, 38]}, "conductivity_over_relaxation_time_by_axis_1e18_per_ohm_m_s": {"best conducting": {"300 K": [19, 19, 21, 45], "600 K": [23, 23, 24, 42], "900 K": [27, 27, 28, 41]}, "second": {"300 K": [18, 18, 19, 37], "600 K": [22, 22, 23, 38], "900 K": [27, 27, 27, 38]}, "third": {"300 K": [18, 18, 19, 37], "600 K": [21, 22, 22, 36], "900 K": [26, 26, 26, 35]}}, "undoped_seebeck_coefficient_microvolt_per_K": {"300 K": 37, "600 K": 30, "900 K": 18}, "undoped_seebeck_coefficient_with_scattering_by_density_of_states_microvolt_per_K": {"300 K": -80, "600 K": -39, "900 K": -31}, "undoped_seebeck_coefficient_by_axis_microvolt_per_K": {"best conducting": {"300 K": 45, "600 K": 37, "900 K": 23}, "second": {"300 K": 32, "600 K": 29, "900 K": 18}, "third": {"300 K": 33, "600 K": 24, "900 K": 11}}, "undoped_conductivity_over_relaxation_time_1e18_per_ohm_m_s": {"300 K": 18, "600 K": 22, "900 K": 27}, "undoped_conductivity_over_relaxation_time_by_axis_1e18_per_ohm_m_s": {"best conducting": {"300 K": 19, "600 K": 23, "900 K": 27}, "second": {"300 K": 18, "600 K": 22, "900 K": 27}, "third": {"300 K": 18, "600 K": 21, "900 K": 26}}, "undoped_carriers_of_each_sign_per_cm3": {"300 K": 1.1e+20, "600 K": 1.4e+20, "900 K": 1.9e+20}, "fermi_level_below_the_valence_band_top_eV": {"300 K": [-0.01, -0.01, 0.0, 0.06], "600 K": [-0.1, -0.09, -0.07, 0.02], "900 K": [-0.18, -0.18, -0.15, -0.03]}, "conductivity_mass_in_electron_masses": {"300 K": [1.1, 1.1, 1.1, 1.1], "600 K": [1.2, 1.2, 1.2, 1.3], "900 K": [1.4, 1.4, 1.4, 1.4]}, "seebeck_mass_in_electron_masses": {"300 K": [7.3, 7.3, 7.4, 7.7], "600 K": [6.5, 6.5, 6.4, 6.2], "900 K": [5.4, 5.4, 5.4, 5.3]}, "highest_power_factor_over_relaxation_time_1e10_W_per_m_K2_s": {"300 K": 48, "600 K": 61, "900 K": 53}, "doping_at_that_power_factor_per_cm3": {"300 K": 1e+21, "600 K": 1e+21, "900 K": 1e+21}, "seebeck_coefficient_at_that_power_factor_microvolt_per_K": {"300 K": 110, "600 K": 126, "900 K": 118}, "overlap_of_these_bands_eV": 0.34}, "ground_state": {"method": "r²SCAN", "program": "dft", "energy_above_hull_meV_per_atom": 47, "magnetic_order": "none"}, "notes_on_the_results": {"notes": ["The undoped crystal's own electrons and holes change the coefficient by 10 μV/K or more up to 10²¹ per cm³ at 300 K, up to 10²¹ at 600 K and up to 10²¹ at 900 K, and the second set's often at heavier doping and lower temperature too. Those values hang on the overlap, and on giving electrons and holes the same relaxation time. r²SCAN can close a real gap.", "The bands have an overlap of 0.34 eV, against an overlap of 0.33 eV without spin–orbit coupling. A narrow gap or an overlap can change much with the method, and these results with it.", "Within 0.3 eV of their top, the valence bands have maxima at the zone-boundary point k = (0.5, 0.5, −0.5) (2 valleys), at the zone-boundary point k = (0, 0, 0.5) (one valley, 0.01 eV lower), at the zone-boundary point k = (1, 0, −0.5) (one valley, 0.02 eV lower), at the zone-boundary point k = (0.5, 0.5, −0.5) (2 valleys, 0.07 eV lower) and further off at other points. Here k is in the reciprocal axes of the conventional cell. Valleys with a barrier of under 15 meV between them count as one.", "If the real crystal has a gap, even HSE06 may leave it too narrow or closed, since the structure was relaxed without one, which can move the bonds that set it.", "The undoped values hang on the overlap, and the coefficient above all on the assumption that electrons and holes have the same relaxation time. At 300, 600 and 900 K the two sets disagree even in its sign, so the bands alone don't settle it.", "The highest power factor is sought among the dopings of 10¹⁷ to 10²¹ per cm³ that give the coefficient the carriers' own sign, and leave the Fermi level within 0.5 eV of the overlap. At 300, 600 and 900 K it is still rising at one of those limits.", "The remaining notes are on the crystal's structure and ground state.", "The ground state's bands, in r²SCAN, touch or overlap only slightly, and that functional can close a real gap.", "Spin–orbit coupling takes the ground state's density of states at the Fermi level from 0.05 to 0.03 per eV per atom."]}, "run_times": {"this_property": ["r²SCAN+SOC single point with band energies, 3 runs (10 atoms, 400 k-points): from 27 s (bands at 85 k-points) to 52 s (bands at 270 k-points) on 16 vCPUs, summing to 2.1 min.", "BoltzTraP2, band interpolation and Boltzmann transport (10 atoms, 9 bands, 618 irreducible k-points): 11 s on 4 vCPUs (AMD EPYC).", "BoltzTraP2, band interpolation and search for valleys (10 atoms, 9 bands, 618 irreducible k-points): 9 s on 4 vCPUs (AMD EPYC).", "Together these used 35 vCPU-minutes."]}}